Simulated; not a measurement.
{"formula": "RuIr", "space_group": "P-6m2", "property": "Mössbauer parameters", "of": {"nucleus": "99Ru"}, "method": {"name": "r²SCAN", "program": "dft", "known_error": "In our tests its isomer shifts missed 11 measured ones by 0.06 mm/s on average, of a range of 1.9."}, "notes": ["The parameters are for atoms at rest. Velocities are for the γ ray of 89.4 keV. The coupling is eQVzz, for the excited level's tabulated quadrupole moment Q of +231 mb (Stone, IAEA, INDC(NDS)-0833, 2021).", "The isomer shift is against Ru metal, from the density at the nucleus by a straight line that is fitted to the measured shifts of 11 sites. Four of those are complex ions, which we calculated in salts of our own choice. We haven't compared this nucleus's calculated couplings with measured ones.", "Spin–orbit coupling is left out, which can move the gradients at and beside Ir. In our tests it moved some heavy elements' by next to nothing, and Bi's in Bi₂Se₃ by over half."], "caution": "Some of these results are doubtful; see the notes after them.", "structure": {"cell": {"a": 2.721, "c": 4.322}, "sites": [["Ru", "1a", 0, 0, 0], ["Ir", "1d", "1/3", "2/3", 0.5]], "relaxed_in": "r²SCAN", "starting_structure": "a calculated one from the Materials Project"}, "values": {"sites": {"Ru": {"isomer_shift_mm_per_s": -0.12, "quadrupole_coupling_mm_per_s": 0.05, "Vzz_1e21_V_per_m2": 0.66, "asymmetry": 0, "Vzz_axis": "along c"}}}, "ground_state": {"method": "r²SCAN", "program": "dft", "energy_above_hull_meV_per_atom": 21, "magnetic_order": "none"}, "notes_on_the_results": {"notes": ["At Ru, a coarser mesh of k-points changes the quadrupole coupling by 0.01 mm/s.", "By Löwdin's projections, Ru's d orbitals hold 7.20 electrons, and dxy + dx²−y² − (dxz + dyz)/2 − dz² is +0.08, with z along the axis of Vzz. These counts move charge from anions to cations, so they compare only between sites with like neighbours, and to about 0.03 electron. A positive imbalance makes Vzz more positive, but uneven p orbitals, which aren't counted, often outweigh it.", "The remaining notes are on the crystal's structure and ground state.", "The crystal lies 21 meV per atom above another structure of this formula, one from our own calculations in space group Pmma."]}, "run_times": {"this_property": ["r²SCAN single point with electric field gradients, 2 runs (2 atoms): 18 s (17,100 k-points) and 44 s (43,706 k-points) on 4 vCPUs (Intel Xeon).", "r²SCAN single point (2 atoms, 8,640 k-points): 8 s on 4 vCPUs (Intel Xeon).", "Together these used 4.7 vCPU-minutes."]}}